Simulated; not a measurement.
{"series": "Ba on Sb's site in different crystals", "what_changes": "the host, in order of its band gap", "about": "These values are gathered from the members' own records, and the series may have further members that aren't given here. A pair of members is compared in the methods that have both. The methods disagree on it if two put it in opposite orders, each by more than any stated margin, and it's otherwise too close to tell if one is within that margin. Signs are counted likewise. A percentage is null where the mean size is within the margin. Agreement between methods doesn't show that they're right.", "quantities": [{"quantity": "the donor level, at which it stops being positive, in eV below the conduction-band bottom", "methods_and_checks": ["Each member is one guest atom in a supercell at one k-point, corrected for the cell's size, and usually by a larger cell in r²SCAN, which in narrow gaps has four. With VASP its structures were searched for in PBEsol and relaxed in r²SCAN, with rVV10 where that is named. The hybrids HSE06 and DD-RSH-CAM, in our DFT code, start mainly from those and from each other's, and r²SCAN's levels are set against HSE06's band edges, so the three aren't independent. Spin–orbit coupling is left out. Where an element has several sites, members may be on different ones. A value that isn't settled is left out, and the members' own records have further doubts. On 104 measured levels r²SCAN was 14% of the gap off on average, which passed our mark. It missed on 3d metals on a site and in Ge. On 105 measured levels HSE06 was 13% of the gap off on average, which passed our mark. It missed on 3d metals on a site, on interstitials and in Ge. On 98 measured levels DD-RSH-CAM was 16% of the gap off on average, which passed our mark. It missed on 3d metals on a site, on interstitials, in Ge, on single acceptors, on interstitial hydrogen and on 3d metals. The tests of the method as it's run here weren't blind: the calculation, and our rules for which values count, were refined after results on those cases had been seen, though nothing was fitted to them. In earlier blind tests against measurement, all three passed our mark on hydrogen and missed it on single donors, and r²SCAN passed it on 3d metals and missed it on single acceptors. A level in the gap is never negative, so the tally of signs says nothing here."], "members": [{"member": "Sb2Te3 (R-3m)", "note": "None was found in each method."}, {"member": "BiSbTe3 (P2/m)", "note": "None was found in each method."}, {"member": "Sb2Se3 (Pnma)", "note": "It is (+1/−1) in each method.", "r²SCAN+rVV10": 1.14, "HSE06": 1.08, "DD-RSH-CAM": 1.05}, {"member": "Sb2S3 (Pnma)", "note": "It is (+1/−1) in each method.", "r²SCAN+rVV10": 1.4, "HSE06": 1.35, "DD-RSH-CAM": 1.33}], "agreement": {"margin": 0.05, "all methods": {"on_each_member's_sign": {"agree": 2, "disagree": 0}, "on_each_pair's_order": {"agree": 1, "disagree": 0}}, "HSE06 against r²SCAN+rVV10": {"on_each_member's_sign": {"agree": 2, "disagree": 0}, "on_each_pair's_order": {"agree": 1, "disagree": 0}, "mean_difference": -0.055, "mean_absolute_difference_as_percent_of_the_mean_size": 4.3, "mean_absolute_difference_in_changes_between_members_as_percent_of_their_mean_size": 3.8}, "DD-RSH-CAM against r²SCAN+rVV10": {"on_each_member's_sign": {"agree": 2, "disagree": 0}, "on_each_pair's_order": {"agree": 1, "disagree": 0}, "mean_difference": -0.08, "mean_absolute_difference_as_percent_of_the_mean_size": 6.3, "mean_absolute_difference_in_changes_between_members_as_percent_of_their_mean_size": 7.7}}}, {"quantity": "the acceptor level, at which it turns negative, in eV above the valence-band top", "methods_and_checks": ["Each member is one guest atom in a supercell at one k-point, corrected for the cell's size, and usually by a larger cell in r²SCAN, which in narrow gaps has four. With VASP its structures were searched for in PBEsol and relaxed in r²SCAN, with rVV10 where that is named. The hybrids HSE06 and DD-RSH-CAM, in our DFT code, start mainly from those and from each other's, and r²SCAN's levels are set against HSE06's band edges, so the three aren't independent. Spin–orbit coupling is left out. Where an element has several sites, members may be on different ones. A value that isn't settled is left out, and the members' own records have further doubts. On 104 measured levels r²SCAN was 14% of the gap off on average, which passed our mark. It missed on 3d metals on a site and in Ge. On 105 measured levels HSE06 was 13% of the gap off on average, which passed our mark. It missed on 3d metals on a site, on interstitials and in Ge. On 98 measured levels DD-RSH-CAM was 16% of the gap off on average, which passed our mark. It missed on 3d metals on a site, on interstitials, in Ge, on single acceptors, on interstitial hydrogen and on 3d metals. The tests of the method as it's run here weren't blind: the calculation, and our rules for which values count, were refined after results on those cases had been seen, though nothing was fitted to them. In earlier blind tests against measurement, all three passed our mark on hydrogen and missed it on single donors, and r²SCAN passed it on 3d metals and missed it on single acceptors. A level in the gap is never negative, so the tally of signs says nothing here."], "members": [{"member": "Sb2Te3 (R-3m)", "note": "A hydrogen-like model gives it in each method.", "r²SCAN+rVV10": 0.0, "HSE06": 0.0, "DD-RSH-CAM": 0.0}, {"member": "BiSbTe3 (P2/m)", "note": "A hydrogen-like model gives it in each method.", "r²SCAN+rVV10": 0.0, "HSE06": 0.0, "DD-RSH-CAM": 0.0}, {"member": "Sb2Se3 (Pnma)", "note": "It is (+1/−1) in each method.", "r²SCAN+rVV10": 0.28, "HSE06": 0.36, "DD-RSH-CAM": 0.32}, {"member": "Sb2S3 (Pnma)", "note": "It is (+1/−1) in each method.", "r²SCAN+rVV10": 0.43, "HSE06": 0.49, "DD-RSH-CAM": 0.48}], "agreement": {"margin": 0.05, "all methods": {"on_each_member's_sign": {"agree": 2, "disagree": 0, "too_close_to_tell": 2}, "on_each_pair's_order": {"agree": 5, "disagree": 0, "too_close_to_tell": 1}}, "HSE06 against r²SCAN+rVV10": {"on_each_member's_sign": {"agree": 2, "disagree": 0, "too_close_to_tell": 2}, "on_each_pair's_order": {"agree": 5, "disagree": 0, "too_close_to_tell": 1}, "mean_difference": 0.035, "mean_absolute_difference_as_percent_of_the_mean_size": 19.7, "mean_absolute_difference_in_changes_between_members_as_percent_of_their_mean_size": 19.1}, "DD-RSH-CAM against r²SCAN+rVV10": {"on_each_member's_sign": {"agree": 2, "disagree": 0, "too_close_to_tell": 2}, "on_each_pair's_order": {"agree": 5, "disagree": 0, "too_close_to_tell": 1}, "mean_difference": 0.0225, "mean_absolute_difference_as_percent_of_the_mean_size": 12.7, "mean_absolute_difference_in_changes_between_members_as_percent_of_their_mean_size": 12.1}}}, {"quantity": "formation energy from the elements at 0 K, with the Fermi level in mid-gap, in eV", "methods_and_checks": ["The guest comes from its element at 0 K, and any atom that it replaces returns to its own, so no compound limits their chemical potentials. The Fermi level is in the middle of HSE06's gap, and each method has its own lowest charge there. The elements have r²SCAN's structures and magnetic orders in each method, but for weak moments and moves worth under 0.05 eV, and any change that r²SCAN found in a larger supercell is added in each. Unless it's noted otherwise, the r²SCAN and rev-vdW-DF2 values are VASP's, shifted by our DFT code's difference from it on single points in r²SCAN. The HSE06 value comes from the same code and supercells as its levels, with no dispersion forces. The rev-vdW-DF2 value comes from single points in VASP on r²SCAN's structures and spins, at each charge within 0.5 eV of the lowest in r²SCAN. HSE06's and rev-vdW-DF2's formation energies haven't been checked against measurements."], "members": [{"member": "Sb2Te3 (R-3m)", "r²SCAN+rVV10": -3.12, "HSE06": -3.07, "rev-vdW-DF2": -2.69}, {"member": "BiSbTe3 (P2/m)", "r²SCAN+rVV10": -3.17, "HSE06": -3.1, "rev-vdW-DF2": -2.7}, {"member": "Sb2Se3 (Pnma)", "r²SCAN+rVV10": -3.91, "HSE06": -3.66, "rev-vdW-DF2": -3.42}, {"member": "Sb2S3 (Pnma)", "r²SCAN+rVV10": -4.16, "HSE06": -3.93, "rev-vdW-DF2": -3.74}], "agreement": {"margin": 0.1, "all methods": {"on_each_member's_sign": {"agree": 4, "disagree": 0}, "on_each_pair's_order": {"agree": 5, "disagree": 0, "too_close_to_tell": 1}}, "HSE06 against r²SCAN+rVV10": {"on_each_member's_sign": {"agree": 4, "disagree": 0}, "on_each_pair's_order": {"agree": 5, "disagree": 0, "too_close_to_tell": 1}, "mean_difference": 0.15, "mean_absolute_difference_as_percent_of_the_mean_size": 4.2, "mean_absolute_difference_in_changes_between_members_as_percent_of_their_mean_size": 19.7}, "rev-vdW-DF2 against r²SCAN+rVV10": {"on_each_member's_sign": {"agree": 4, "disagree": 0}, "on_each_pair's_order": {"agree": 5, "disagree": 0, "too_close_to_tell": 1}, "mean_difference": 0.453, "mean_absolute_difference_as_percent_of_the_mean_size": 12.6, "mean_absolute_difference_in_changes_between_members_as_percent_of_their_mean_size": 6.5}}}]}